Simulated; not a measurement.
{"formula": "NaEuPd4", "space_group": "F-43m", "property": "plasma frequency and Fermi velocity", "method": {"name": "r²SCAN", "program": "The DFT code and BoltzTraP2 26.3.1", "known_error": "In our tests on 28 metals, its plasma frequencies missed the measured ones by 13% in the median and were mostly too high, most of all in the magnets Fe and FeSn, at 1.7 and 2.6 times the measured."}, "notes": ["BoltzTraP2 interpolated the bands from 1059 irreducible k-points. The sums over the Fermi surface are at 300 K, without spin–orbit coupling. The plasma frequency is Drude's, unscreened. All electrons are taken to have one mean free path λ, which isn't calculated. Correlations that make electrons heavier are left out.", "These are the figures of the magnetic order that is given, and can change much with that order.", "The remaining notes are on the crystal's structure and ground state.", "r²SCAN puts Eu's filled 4f levels too high, which narrows the gap of a compound of divalent Eu or closes it, and its volume can be 5% too small. It also binds trivalent Eu too weakly, by about 0.6 eV for each Eu atom beyond its usual error, in our test against measurement.", "r²SCAN can choose the wrong magnetic order in a metal."], "caution": "The crystal's structure or ground state is in some doubt; see the notes after the results.", "structure": {"cell": {"a": 7.648}, "sites": [["Na", "4a", 0, 0, 0], ["Eu", "4c", 0.25, 0.25, 0.25], ["Pd", "16e", 0.6252, 0.6252, 0.6252]], "relaxed_in": "r²SCAN", "starting_structure": "a calculated one from the Open Quantum Materials Database"}, "values": {"plasma_frequency_eV": 3.19, "rms_fermi_velocity_1e5_m_per_s": 2.59, "resistivity_times_mean_free_path_1e-16_ohm_m2": 18.0, "spin_polarisation_of_current_percent": -21}, "ground_state": {"method": "r²SCAN", "program": "dft", "energy_above_hull_meV_per_atom": 0, "magnetic_order": "ferromagnetic", "kind_of_order_is_decided_in_this_method": false}, "notes_on_the_results": {"notes": ["The mean plasma frequency is 2.00 eV for the majority spin and 2.48 eV for the minority spin, which add in squares. In these sums the two spins have 0.89 and 0.19 states per eV and atom, with root-mean-square velocities of 1.79 and 4.82 × 10⁵ m/s. With one relaxation time, the current's spin polarisation is 21%, in favour of the minority spin.", "The remaining notes are on the crystal's structure and ground state.", "The magnetic order is undecided, since the lowest states are too close to rank with confidence."]}, "run_times": {"this_property": ["r²SCAN single point with band energies, 2 runs (6 atoms, 1,024 k-points, spin-polarised): 44 s (bands at 35 k-points) and 55 s (bands at 72 k-points) on 4 vCPUs (Intel Xeon).", "r²SCAN single point with band energies, 8 runs (6 atoms, 1,024 k-points, spin-polarised): from 24 s (bands at 165 k-points) to 56 s (bands at 320 k-points) on 16 vCPUs (Intel Xeon), summing to 4.8 min.", "BoltzTraP2, band interpolation and Boltzmann transport, 5 runs (6 atoms, 17 bands): from 13 s (72 irreducible k-points) to 30 s (1,059 irreducible k-points) on 4 vCPUs (Intel Xeon), summing to 90 s.", "Together these used 89 vCPU-minutes."]}}